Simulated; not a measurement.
{"property": "core-level binding energies and their shifts (XPS)", "molecule": "Hdmpd", "molecule_name": "2,4-dimethyl-1,3-pentadiene", "structure_from": "One conformer of a single free molecule, which r²SCAN+rVV10 in our DFT code relaxed from the learned potential OrbMol's. Some such vapours are largely dimers, and some of these compounds may never have been made.", "definition": "A binding energy is the energy that takes one electron out of that atom's core shell, with the other electrons relaxed and the nuclei held, as in the main line of an X-ray photoelectron spectrum (XPS). It counts from the vacuum level. A shift is this line less the other, so that a positive one is a higher binding energy. Its initial-state part is the change in the depth of the shell's Kohn–Sham level without a hole, and its final-state part is the rest, which is negative where the hole is better screened. Satellites, multiplets and vibrations are left out.", "method": "Plane-wave PAW DFT in VASP 6.6.1, in r²SCAN, HSE06, RPBE and PBEsol, all on that one structure, with a cutoff of 450 eV, real-space projectors, Gaussian smearing of 0.05 eV and a cube 17 Å wide, with the Coulomb kernel cut off. The PAW files are C and H. Each energy is the difference of two self-consistent total energies, with and without the hole (ΔSCF). The hole is spherical and has no spin, and the rest of the core is frozen. The runs have no spin. The electron leaves the molecule. With a hole the bands' fillings are held, with few or no empty bands, so VASP's warnings of too few bands and of their order are expected. The energy is minimised until a step gains under 3 meV, or for at most 40 steps (twice, if those still gain over 30), in PBEsol from the ground state's orbitals, and then in each other functional from the last one's. That aims at the state which grows out of the ground state, though where the hole pulls an empty level down, electrons can drift into it. Charges are Bader's, from critic2, and count the hole's own. They're only a rough guide to a shift, since a hole makes its atom's basin swell, and the border between two atoms of one element moves easily.", "scale": "The calculation gives only differences, so each functional is made to match one measured line of each element, which no shift depends on: C 1s at 290.84 eV in CH4 gas (as given by Wang and Chong, 2025).", "known_errors": "Our lab check was on free molecules. r²SCAN missed 90 measured shifts between two gases or two atoms of one by 0.14 eV on average, or 7% of their mean size (HSE06 by 0.16 eV, RPBE by 0.21 eV and PBEsol by 0.17 eV), and by 0.8 at most, and had the right sign in 86 of the 86 of 0.2 eV or more. That met our own marks. On the molecules by which we chose the PAW files, r²SCAN's shifts differed on average from those of all-electron PySCF, whose whole core relaxes, by 0.05 eV for C (1%; 10 molecules; 0.03 eV in the final-state part alone). A line also depends on its structure: bonds 0.02 Å shorter moved one molecule's Hf 4f by 0.22 eV.", "lines": [{"line": "C 1s", "atom": "C1", "which_is": "C bonded to 2 H and C", "atoms_like_it_with_itself": 1, "bond_lengths_ang": {"H": [1.08, 1.08], "C": [1.34]}, "binding_energy_eV": {"r²SCAN": 289.38, "HSE06": 289.44, "RPBE": 289.34, "PBEsol": 289.47}, "shifts": [{"from": "free CH4's C bonded to 4 H", "eV": {"r²SCAN": -1.46, "HSE06": -1.4, "RPBE": -1.5, "PBEsol": -1.37}, "initial-state_part_in_r²SCAN_eV": 0.09, "final-state_part_in_r²SCAN_eV": -1.55}], "in_r²SCAN": {"bader_charge_without_and_with_the_hole_e": [0.02, -1.22]}}, {"line": "C 1s", "atom": "C2", "which_is": "C bonded to 3 C", "atoms_like_it_with_itself": 1, "bond_lengths_ang": {"C": [1.34, 1.46, 1.5]}, "binding_energy_eV": {"r²SCAN": 290.46, "HSE06": 290.54, "RPBE": 290.36, "PBEsol": 290.57}, "shifts": [{"from": "free CH4's C bonded to 4 H", "eV": {"r²SCAN": -0.38, "HSE06": -0.3, "RPBE": -0.48, "PBEsol": -0.27}, "initial-state_part_in_r²SCAN_eV": 0.86, "final-state_part_in_r²SCAN_eV": -1.24}], "in_r²SCAN": {"bader_charge_without_and_with_the_hole_e": [-0.13, -1.19]}}, {"line": "C 1s", "atom": "C3", "which_is": "C bonded to 3 H and C", "atoms_like_it_with_itself": 1, "bond_lengths_ang": {"H": [1.09, 1.09, 1.09], "C": [1.5]}, "binding_energy_eV": {"r²SCAN": 290.47, "HSE06": 290.5, "RPBE": 290.43, "PBEsol": 290.5}, "shifts": [{"from": "free CH4's C bonded to 4 H", "eV": {"r²SCAN": -0.37, "HSE06": -0.34, "RPBE": -0.41, "PBEsol": -0.34}, "initial-state_part_in_r²SCAN_eV": 0.35, "final-state_part_in_r²SCAN_eV": -0.72}], "in_r²SCAN": {"bader_charge_without_and_with_the_hole_e": [-0.01, -1.09]}}, {"line": "C 1s", "atom": "C4", "which_is": "C bonded to H and 2 C", "atoms_like_it_with_itself": 1, "bond_lengths_ang": {"H": [1.09], "C": [1.34, 1.46]}, "binding_energy_eV": {"r²SCAN": 289.78, "HSE06": 289.83, "RPBE": 289.71, "PBEsol": 289.87}, "shifts": [{"from": "free CH4's C bonded to 4 H", "eV": {"r²SCAN": -1.06, "HSE06": -1.01, "RPBE": -1.13, "PBEsol": -0.97}, "initial-state_part_in_r²SCAN_eV": 0.32, "final-state_part_in_r²SCAN_eV": -1.38}], "in_r²SCAN": {"bader_charge_without_and_with_the_hole_e": [-0.07, -1.22]}}, {"line": "C 1s", "atom": "C5", "which_is": "C bonded to 3 C", "atoms_like_it_with_itself": 1, "bond_lengths_ang": {"C": [1.34, 1.5, 1.5]}, "binding_energy_eV": {"r²SCAN": 290.22, "HSE06": 290.28, "RPBE": 290.13, "PBEsol": 290.36}, "shifts": [{"from": "free CH4's C bonded to 4 H", "eV": {"r²SCAN": -0.62, "HSE06": -0.56, "RPBE": -0.71, "PBEsol": -0.48}, "initial-state_part_in_r²SCAN_eV": 0.93, "final-state_part_in_r²SCAN_eV": -1.55}], "in_r²SCAN": {"bader_charge_without_and_with_the_hole_e": [0.07, -1.18]}}, {"line": "C 1s", "atom": "C6", "which_is": "C bonded to 3 H and C", "atoms_like_it_with_itself": 2, "bond_lengths_ang": {"H": [1.09, 1.09, 1.1], "C": [1.5]}, "binding_energy_eV": {"r²SCAN": 290.45, "HSE06": 290.46, "RPBE": 290.39, "PBEsol": 290.46}, "shifts": [{"from": "free CH4's C bonded to 4 H", "eV": {"r²SCAN": -0.39, "HSE06": -0.38, "RPBE": -0.45, "PBEsol": -0.38}, "initial-state_part_in_r²SCAN_eV": 0.34, "final-state_part_in_r²SCAN_eV": -0.73}], "in_r²SCAN": {"bader_charge_without_and_with_the_hole_e": [0.01, -1.13], "range_of_the_like_atoms'_initial-state_shifts_from_this_one_eV": [0.0, 0.08]}}], "agreement_of_the_functionals": {"shifts_whose_sign_they_agree_on": 6, "shifts_whose_sign_they_disagree_on": 0, "their_mean_span": "0.15 eV, or 21% of the shifts' mean size"}, "structure": {"about": "In Å. The atoms with lines are numbered.", "atoms": ["C1 0.00 0.00 0.00", "C2 0.39 1.16 -0.55", "C3 -0.49 2.38 -0.50", "C4 1.65 1.33 -1.27", "C5 2.87 0.86 -0.97", "C6 3.18 0.04 0.25", "C 4.04 1.15 -1.85", "H -0.95 -0.08 0.52", "H 0.60 -0.90 -0.08", "H 0.02 3.20 0.01", "H -1.43 2.18 0.01", "H -0.71 2.73 -1.51", "H 1.58 1.98 -2.14", "H 3.76 1.73 -2.72", "H 4.51 0.22 -2.18", "H 4.81 1.70 -1.29", "H 3.30 -1.02 -0.02", "H 4.13 0.36 0.68", "H 2.40 0.10 1.00"]}, "run_times": ["the ground state of a molecule in VASP, in PBEsol and then RPBE and then r²SCAN and then HSE06 (19 atoms): 178 s on 16 vCPUs (Intel Xeon).", "a core hole of a molecule in VASP, in PBEsol and then RPBE and then r²SCAN and then HSE06, 6 runs (19 atoms): 135 to 223 s each on 16 vCPUs (AMD EPYC, Intel Xeon)."]}